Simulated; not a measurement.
{"material": "amorphous SiO₂/largely crystalline HfO₂ with an oxide layer of 75% Ba and 25% Sr", "family": "dipole layers between amorphous silica and largely crystalline hafnia", "design": {"dopant": "Sr", "codopant": "Ba", "share": 75}, "added_cations_1e14_per_cm2": {"Ba": 5.44, "Sr": 1.81}, "method": "Learned potentials made this structure. NEP89 quenched the two films, and PET-MAD relaxed them, and then, with every mass set to 25 u, melted the middle of the stack at 5000 K, held it at 3200 K for 4.5 ps, cooled it to 1400 K in 9 ps and then to 100 K, and relaxed it. r²SCAN at 500 eV (PAW, Γ point, dipole correction) then relaxed it for up to 12 steps, towards 0.12 eV/Å. Atoms tagged 0 stayed where the potentials put them, and those tagged 2 moved as one body. The undoped stacks' and crystalline oxides' values were calculated beforehand in the DFT code, with the same PAW files. A threshold shift is the vacuum step of a blank, which is the same stack with a layer of HfO₂, less this stack's.", "check_against_measurements": "This method missed its check: for six elements, differences between mean shifts were 0.32 V off, where 0.25 was allowed and predicting no change gives 0.44. That supports a large change's direction, and not its size. The other quantities are unchecked. No measured shift was compared for Ba. Measured with Sr alone, in other stacks: the most negative of five caps of unknown dose (Kirsch et al., Applied Physics Letters, 2008), whose shifts were 0.25 to 0.6 V in size (Sivasubramani et al., VLSI Symposium 2007).", "limits": "There is no silicon channel, gate metal or fixed charge, and the layer was put at the interface by hand. The potentials have no explicit long-range electrostatics. PET-MAD's energies favour large dipoles more than r²SCAN's do, so it probably exaggerates differences between layers. The slab's free faces can set its gap. The melt's height is fixed by an assumed volume for each oxide, which the added thickness mostly repeats.", "note": "This is one small glass. Its step scatters from glass to glass by 0.6 to 1.2 V, depending on the layer, so only the mean of many is a prediction. A state's shares are as the DFT code divides it among the atoms, and another division would give other shares.", "zero_of_the_shifts": "The blank only adds HfO₂ to HfO₂, which should shift nothing, yet its vacuum step lies 0.26 ± 0.05 V from that of the stack with no layer, for an unknown cause. So the zero of these shifts is unsure by about that much, and those from the blank were mostly more negative than the measured ones.", "threshold_shift_of_all_cells_V": {"mean": -1.369, "standard_error": 0.078, "cells": 128, "mean_from_the_stack_with_no_layer": -1.104}, "r2SCAN": {"vacuum_step_hafnia_less_silica_eV": -0.595, "slab_gap_eV": 3.388, "highest_filled_state_shares": {"O": 0.94, "Si": 0.0, "Hf": 0.04, "Ba": 0.02, "Sr": 0.0}, "lowest_empty_state_shares": {"O": 0.47, "Si": 0.0, "Hf": 0.53, "Ba": 0.0, "Sr": 0.0}, "threshold_shift_V": -0.867, "largest_force_left_eV_per_angstrom": 0.431, "dopants": {"Ba": {"effective_coordination_number": 6.16, "oxygen_bond_angstrom": 2.781, "share_of_its_oxygens_on_Si": 0.54, "share_of_its_oxygens_on_Hf": 0.61}, "Sr": {"effective_coordination_number": 6.14, "oxygen_bond_angstrom": 2.554, "share_of_its_oxygens_on_Si": 0.57, "share_of_its_oxygens_on_Hf": 0.64}}, "Si_O_Si_bridges": 42, "oxygens_on_one_Si": 12, "O_O_bonds": 0}, "structure_from_the_learned_potentials": {"cell_angstrom": [10.5, 10.5, 30.0], "elements": "O Si O O O O O O O O O O O Si Si Si O O Si Si O O O O Si Si O Si Si O Si O Si O O O O Si O Si Si O O O Si O O O O O Si O O O O O O O Si O Si O Si O O Si Si Si Si O O O Hf O O Hf Hf O O O O O O O O O O O O Hf O O O Hf O Hf O O O O O O Hf O Hf O O Hf Hf Hf O O Hf O O O Hf Hf O O O O Hf O Hf Hf O Hf O Hf O Hf O O Hf Hf O O O Hf O O O Hf Ba O O Ba O Ba O O Ba Ba O O Sr O Ba Sr", "tags": "0110011100010000110011011111000110010011100000101001011000011110001100111112112222211121222111121121222111221121222211221121212211222112221112121111111111111111", "positions_angstrom": [[9.02, 7.674, 6.295], [9.913, 7.379, 11.59], [3.204, 6.644, 11.025], [6.569, 7.898, 8.905], [5.704, 0.952, 7.946], [10.119, 5.843, 12.17], [7.418, 5.54, 13.071], [2.676, 1.911, 9.641], [7.184, 9.766, 6.357], [5.627, 4.313, 5.729], [6.888, 3.154, 7.614], [0.343, 3.229, 12.306], [9.786, 10.264, 6.254], [10.114, 6.482, 6.633], [3.222, 9.884, 6.575], [6.782, 3.162, 5.985], [0.416, 3.741, 15.554], [0.131, 6.099, 16.878], [4.653, 4.762, 6.994], [9.652, 3.538, 6.269], [5.905, 6.106, 10.692], [0.77, 7.644, 10.69], [3.261, 10.345, 8.127], [5.326, 2.453, 10.012], [6.24, 6.251, 12.285], [1.873, 6.61, 10.096], [2.252, 10.106, 10.604], [10.213, 4.5, 16.814], [9.175, 4.836, 8.891], [6.327, 1.685, 5.495], [5.993, 0.391, 6.423], [7.263, 9.708, 10.742], [3.305, 10.356, 11.936], [0.166, 2.249, 6.128], [3.303, 5.57, 6.57], [2.326, 5.281, 13.172], [5.41, 5.811, 7.96], [2.508, 6.942, 6.987], [4.753, 9.665, 11.688], [7.613, 0.639, 14.564], [7.837, 8.643, 9.626], [2.224, 7.022, 8.58], [3.272, 8.268, 6.495], [9.987, 6.098, 8.225], [8.67, 9.215, 6.785], [1.891, 0.118, 5.954], [8.693, 7.59, 10.522], [4.352, 3.371, 7.831], [6.815, 10.426, 13.268], [10.084, 5.055, 5.823], [0.534, 0.724, 6.657], [9.529, 4.151, 10.293], [1.067, 7.062, 6.276], [3.648, 1.481, 11.966], [9.138, 0.986, 14.177], [8.748, 9.251, 8.407], [8.274, 3.358, 5.414], [9.363, 3.619, 7.853], [5.638, 2.512, 8.42], [3.651, 3.975, 11.275], [6.314, 9.443, 12.076], [2.453, 9.927, 13.199], [0.205, 4.5, 11.361], [4.597, 10.316, 5.855], [0.81, 0.624, 8.287], [6.348, 6.304, 9.16], [3.806, 2.497, 10.678], [3.467, 5.401, 12.075], [2.168, 0.381, 9.176], [7.698, 5.417, 9.155], [6.441, 7.896, 12.579], [1.344, 5.082, 10.321], [1.304, 7.52, 17.952], [7.111, 3.619, 21.03], [7.367, 0.505, 19.913], [1.931, 0.866, 24.154], [2.153, 0.106, 20.308], [0.15, 3.98, 20.95], [3.68, 7.264, 24.586], [3.68, 10.072, 24.526], [7.179, 10.073, 24.534], [7.182, 2.015, 24.584], [3.68, 4.822, 24.531], [1.786, 9.403, 18.864], [5.827, 3.469, 18.635], [3.229, 4.219, 18.152], [8.92, 4.869, 22.578], [6.976, 2.104, 14.957], [8.929, 7.59, 22.77], [8.93, 0.868, 24.156], [5.429, 10.117, 22.572], [5.673, 1.268, 17.332], [1.26, 8.722, 16.372], [5.447, 9.962, 20.441], [4.182, 0.828, 19.711], [1.931, 6.116, 24.158], [6.778, 6.511, 17.394], [8.331, 1.712, 17.589], [8.919, 10.117, 22.572], [10.37, 8.226, 20.931], [7.178, 4.824, 24.54], [5.429, 4.868, 22.577], [5.432, 0.867, 24.158], [5.446, 6.23, 19.557], [3.961, 2.269, 18.208], [8.542, 6.146, 19.793], [3.68, 2.013, 24.584], [0.181, 3.453, 23.058], [7.245, 0.072, 17.814], [1.771, 4.043, 19.589], [1.928, 4.864, 22.576], [2.998, 1.535, 16.675], [3.682, 8.702, 23.055], [1.931, 2.338, 22.766], [5.43, 7.589, 22.773], [1.928, 10.113, 22.571], [4.803, 5.894, 17.214], [10.052, 6.076, 20.923], [0.178, 10.072, 24.524], [0.181, 7.264, 24.584], [3.677, 9.142, 20.954], [1.074, 6.054, 19.618], [0.181, 8.701, 23.054], [8.56, 8.984, 18.542], [7.18, 3.458, 23.061], [9.042, 9.719, 20.406], [7.182, 7.266, 24.586], [3.681, 3.453, 23.058], [2.054, 1.988, 19.307], [6.826, 3.072, 16.773], [0.182, 2.013, 24.583], [8.929, 6.119, 24.161], [5.433, 2.34, 22.772], [7.148, 8.617, 20.94], [7.087, 7.362, 19.115], [5.431, 6.118, 24.162], [8.93, 2.341, 22.77], [0.179, 4.823, 24.529], [4.856, 7.135, 15.734], [5.451, 4.431, 20.388], [5.245, 4.186, 16.151], [1.93, 7.587, 22.768], [10.498, 0.526, 20.235], [7.18, 8.707, 23.058], [10.483, 0.428, 12.203], [7.455, 10.045, 15.794], [4.819, 5.751, 12.9], [2.89, 3.267, 14.67], [0.167, 3.738, 18.206], [0.498, 0.902, 17.098], [8.545, 4.286, 16.506], [9.857, 8.392, 12.816], [1.509, 7.518, 14.177], [3.91, 9.393, 16.597], [3.622, 3.722, 20.829], [5.83, 9.102, 18.612], [8.966, 3.664, 13.957], [3.117, 6.994, 17.717], [7.495, 7.31, 15.129], [8.898, 2.644, 19.842]]}, "structure_after_r2SCAN": {"cell_angstrom": [10.5, 10.5, 30.0], "elements": "O Si O O O O O O O O O O O Si Si Si O O Si Si O O O O Si Si O Si Si O Si O Si O O O O Si O Si Si O O O Si O O O O O Si O O O O O O O Si O Si O Si O O Si Si Si Si O O O Hf O O Hf Hf O O O O O O O O O O O O Hf O O O Hf O Hf O O O O O O Hf O Hf O O Hf Hf Hf O O Hf O O O Hf Hf O O O O Hf O Hf Hf O Hf O Hf O Hf O O Hf Hf O O O Hf O O O Hf Ba O O Ba O Ba O O Ba Ba O O Sr O Ba Sr", "tags": "0110011100010000110011011111000110010011100000101001011000011110001100111112112222211121222111121121222111221121222211221121212211222112221112121111111111111111", "positions_angstrom": [[9.02, 7.674, 6.295], [9.877, 7.385, 11.567], [3.246, 6.672, 10.931], [6.569, 7.898, 8.905], [5.704, 0.952, 7.946], [10.072, 5.842, 12.115], [7.409, 5.812, 13.086], [2.73, 1.906, 9.598], [7.184, 9.766, 6.357], [5.627, 4.313, 5.729], [6.888, 3.154, 7.614], [0.364, 3.228, 12.273], [9.786, 10.264, 6.254], [10.114, 6.482, 6.633], [3.222, 9.884, 6.575], [6.782, 3.162, 5.985], [-0.041, 4.265, 15.218], [-0.57, 6.446, 16.634], [4.653, 4.762, 6.994], [9.652, 3.538, 6.269], [5.923, 6.154, 10.698], [0.751, 7.642, 10.694], [3.261, 10.345, 8.127], [5.364, 2.455, 10.013], [6.187, 6.415, 12.296], [1.869, 6.627, 10.091], [2.129, 10.155, 10.622], [9.624, 4.83, 16.504], [9.175, 4.836, 8.891], [6.327, 1.685, 5.495], [5.993, 0.391, 6.423], [7.155, 9.769, 10.629], [3.186, 10.418, 11.937], [0.166, 2.249, 6.128], [3.303, 5.57, 6.57], [2.221, 5.282, 12.927], [5.41, 5.811, 7.96], [2.508, 6.942, 6.987], [4.571, 9.667, 11.579], [7.274, 0.898, 14.308], [7.808, 8.67, 9.606], [2.224, 7.022, 8.58], [3.272, 8.268, 6.495], [9.987, 6.098, 8.225], [8.67, 9.215, 6.785], [1.891, 0.118, 5.954], [8.669, 7.637, 10.507], [4.352, 3.371, 7.831], [6.604, 10.682, 12.973], [10.084, 5.055, 5.823], [0.534, 0.724, 6.657], [9.54, 4.156, 10.292], [1.067, 7.062, 6.276], [3.622, 1.524, 11.939], [8.847, 1.179, 14.055], [8.748, 9.251, 8.407], [8.274, 3.358, 5.414], [9.363, 3.619, 7.853], [5.638, 2.512, 8.42], [3.71, 4.012, 11.21], [6.154, 9.554, 11.922], [2.336, 10.113, 13.247], [0.241, 4.513, 11.345], [4.597, 10.316, 5.855], [0.81, 0.624, 8.287], [6.348, 6.304, 9.16], [3.829, 2.52, 10.649], [3.497, 5.451, 12.001], [2.168, 0.381, 9.176], [7.698, 5.417, 9.155], [6.344, 8.063, 12.53], [1.336, 5.096, 10.267], [0.616, 7.942, 17.79], [6.474, 3.981, 20.624], [6.708, 0.818, 19.533], [1.261, 1.213, 23.736], [1.522, 0.498, 19.953], [-0.529, 4.304, 20.548], [3.01, 7.612, 24.167], [3.01, 10.419, 24.108], [6.509, 10.421, 24.116], [6.512, 2.362, 24.166], [3.011, 5.169, 24.113], [1.188, 9.827, 18.478], [5.218, 3.751, 18.248], [2.616, 4.562, 17.772], [8.251, 5.216, 22.16], [6.594, 2.358, 14.587], [8.259, 7.937, 22.352], [8.26, 1.215, 23.738], [4.759, 10.464, 22.154], [5.04, 1.578, 16.863], [0.318, 8.969, 16.097], [4.788, 10.297, 20.04], [3.568, 1.206, 19.342], [1.261, 6.464, 23.74], [5.939, 7.033, 16.808], [7.686, 2.027, 17.246], [8.25, 10.465, 22.154], [9.686, 8.525, 20.482], [6.508, 5.172, 24.121], [4.76, 5.216, 22.159], [4.762, 1.214, 23.74], [4.797, 6.534, 19.128], [3.342, 2.587, 17.81], [7.844, 6.494, 19.296], [3.01, 2.36, 24.166], [-0.489, 3.8, 22.64], [6.578, 0.4, 17.443], [1.14, 4.384, 19.251], [1.258, 5.211, 22.158], [2.336, 1.726, 16.371], [3.012, 9.05, 22.637], [1.261, 2.685, 22.348], [4.761, 7.937, 22.354], [1.258, 10.46, 22.153], [4.022, 6.125, 16.758], [9.298, 6.391, 20.504], [-0.492, 10.419, 24.106], [-0.489, 7.612, 24.166], [3.01, 9.498, 20.545], [0.384, 6.369, 19.277], [-0.489, 9.049, 22.636], [7.898, 9.294, 18.121], [6.511, 3.805, 22.643], [8.361, 10.028, 19.994], [6.512, 7.613, 24.168], [3.011, 3.801, 22.64], [1.426, 2.346, 18.957], [6.236, 3.371, 16.368], [-0.488, 2.36, 24.165], [8.259, 6.466, 23.743], [4.763, 2.687, 22.354], [6.468, 8.919, 20.506], [6.349, 7.7, 18.616], [4.762, 6.465, 23.744], [8.261, 2.689, 22.352], [-0.491, 5.17, 24.111], [3.594, 7.134, 15.218], [4.809, 4.751, 19.974], [4.578, 4.363, 15.783], [1.26, 7.934, 22.35], [9.832, 0.826, 19.822], [6.51, 9.054, 22.64], [10.35, 0.352, 12.26], [7.018, 10.308, 15.506], [4.796, 5.838, 12.878], [2.409, 3.169, 14.225], [-0.433, 4.027, 17.857], [-0.178, 1.099, 16.824], [7.983, 4.576, 16.172], [9.772, 8.385, 12.797], [1.169, 7.118, 14.39], [3.26, 9.663, 16.119], [2.975, 4.064, 20.434], [5.139, 9.459, 18.2], [8.64, 3.816, 13.644], [2.378, 7.355, 17.445], [7.872, 7.66, 15.096], [8.24, 2.947, 19.467]]}, "run_times": ["melt and quench of 2 cells with the learned potential PET-MAD, 64 runs (160 atoms): 3,698 to 8,943 s each on 4 vCPUs (AMD EPYC, Intel Xeon).", "r²SCAN relaxation, 128 runs (160 atoms): 133 to 767 s each on 16 vCPUs (AMD EPYC, Intel Xeon).", "HSE06 single point, 4 runs (160 atoms): 456 to 1,087 s each on 16 vCPUs (AMD EPYC, Intel Xeon)."]}